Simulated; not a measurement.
{"subject": "A step of wet etching: the Ti–O bond of Ti(OH)₃–OTi(OH)₃, attacked in water by H₃PO₄, with 2 further water molecules", "context": "The cluster is a free molecule that stands for one site of TiO₂, with no lattice to hold it. A metal starts with at most four neighbours here, fewer than it has in many solids, and so may react far more easily than its film. Its levels include its uptake of water, which is taken to be fast, so they aren't like for like with a nonmetal's. It can take up only the case's own few waters, which it shares with any second metal, so it may still have too few. The etchant is met in hot phosphoric acid. Clusters and etchants are crossed systematically, so this needn't be a workable etch, and one step's rate isn't a film's etch rate.", "cluster_smiles": "[OH][Ti]([OH])([OH])[O:2][Ti:1]([OH])([OH])[OH]", "etchant_smiles": "[OH:3]P(O)(O)=O", "numbered_atoms": "1 is the centre, 2 leaves it, and 3 or an atom like it attacks. Protons on N, O, S and halogens are free to move, so the names are of the starting forms.", "total_charge": 0, "method": {"search": "A learned potential (OrbMol-v2), with a correction for the solvent that we fitted to DFT, searched at random for the complexes, intermediates and saddles, with protons passing directly or by way of the other molecules. It kept only paths on which the named etchant breaks the named bond, though a water may bind the centre too, and which leave the cluster's other bonds whole. So an attack by another of the molecules, on another bond or on a capping group may be faster. It also left out structures with a further bridge to a metal, which can be much lower. Most of that search ran on a quicker network that we taught to copy the potential, which then refined the lowest. A second search tried more of the waters on each metal, and other ways of sharing them and their protons, at the minima and saddles of the likelier paths, and a third did so again at those that then seemed to decide the barrier. DFT converged those that seemed clearly lower, and ωB97M-V chose among them. B3LYP-D4 binds each of a metal's ligands about 10 kJ/mol more weakly than ωB97M-V. That, and its liking for H₃O⁺, were then allowed for in choosing those forms, the paths and the side wells. All structures are closed shells, so no path by way of radicals, or of the solid's own electrons and holes, was searched.", "structures_and_vibrations": "B3LYP-D4 in PySCF, in a C-PCM continuum of water with SMD's radii (but at least 2 Å for metals), then converged the lowest candidates, followed each saddle downhill to both its ends by relaxations in short steps, and gave the vibrations, by differences of its forces. Its basis is def2-SVP on H to F, and def2-TZVP on heavier atoms without the main groups' f functions, with diffuse functions on N, chalcogens and halogens. Every structure, vibration and energy here is from DFT or beyond. ", "energies": "Final energies are single points by PySCF, in the def2-TZVPD basis with density fitting, in SMD's continuum of water at 25 °C, with SMD18's radii for Br and I and at least 2 Å for each metal. Elements past Kr have def2's scalar-relativistic core potentials, and there is no other relativity, no spin–orbit coupling and no counterpoise correction. The second continuum is C-PCM, with 1.2 times the van der Waals radii (1.32 Å for H, and at least 2.4 Å for metals) and no surface tensions. The values in a vacuum are on the same structures. There most ions with two or more negative charges don't bind their last electrons, which only the basis holds in. CCSD(T) is a composite estimate of its basis limit in a vacuum, with ωB97M-V's solvation energy added: Hartree–Fock in quadruple zeta, MP2's correlation extrapolated from triple and quadruple zeta (both by PySCF), and Psi4's DLPNO-CCSD(T) less its local MP2 in triple zeta, with its normal cut-offs, but for a tight one on pairs and looser ones on triples. The bases are jun-cc-pV(n+d)Z for H, B to F and Al to Cl, cc-pwCVnZ for the d block, and aug-cc-pwCVnZ less its highest diffuse shell for the heavier p block, with core potentials from Cu on. The d block's outer cores and the heavier p block's d shells are correlated, and other cores are frozen. On 14 small reactions of ours, the local approximation was 0.014 eV (0.6% of their mean size) from canonical CCSD(T) on average, and at most 0.04 eV (3%), and bound every complex a little too weakly.", "charges_and_bond_orders": "Charges, Wiberg's bond orders (both in intrinsic atomic orbitals) and frontier levels are ωB97M-V's in SMD. Atoms are numbered by their lines in that point's own structure, and angles are in degrees.", "free_energies": "A free energy adds to each method's energy the zero-point and thermal terms of a rigid rotor and harmonic oscillator, with Grimme's free-rotor entropy for soft modes, at 1 mol/L. Each state is the lowest arrangement that was found for it, with no symmetry number or entropy of conformers, so values are for one bond. Changes of conformer and of hydrogen bonds, the moves of protons away from an intermediate's centre or within the reactants' and products' complexes, and a metal's uptake of water are all taken to be fast.", "barriers_and_rates": "The barrier is the largest rise in free energy along the path, from the separate reactants, their complex, or any intermediate that is reached before that rise's top. B3LYP-D4, with estimated thermal terms, judges which minima off the path are so reached. But where such a minimum seemed deep enough to raise the barrier, and its way in lay within about 30 kJ/mol of that top, ωB97M-V at 25 °C settles it for all methods. Every method's barrier is along the path that is lowest by ωB97M-V, which needn't be its own lowest. Rates are Eyring's, with no tunnelling or recrossing. The continuum is that of pure water at 25 °C at every temperature, which is a rough stand-in for a hot or concentrated bath, and its own entropy is counted in the energy. Bringing molecules together costs a gas's entropy here, so a barrier from the separate reactants probably grows too fast with temperature, by roughly 15 kJ/mol in 100 K, and these rates give no reliable activation energy."}, "known_errors": "These calculations missed their check against measurements, in every method. On 31 measured rates of molecules in water, ωB97M-V's barriers are 13 kJ/mol (17%) off on average, which is over a hundredfold in rate. It orders 49 of 53 clearly different pairs of molecules' rates rightly, but its differences are about as far off as the measured ones are large. Against 19 etch rates of Si, Ge and their compounds, each taken as one site's barrier, it's 27 kJ/mol (30%) off, and orders only 16 of 21 clear pairs rightly, so it doesn't predict selectivities. Its 22 activation energies are 30 kJ/mol (51%) too low on average. No molecule tested an oxidation, fluoride's attack on Si, or any bond of Si or Ge but Si–O, and nothing tested HfO₂, ZrO₂, a low-k film or any III–V compound but AlN. For metals, ωB97M-V's barriers are 15 kJ/mol (29%) too low on average for eight exchanges on dissolved Al and Ga. Against nine etch rates of metals' oxides they are 44 (54%) too low, and order only 8 of 14 clear pairs rightly. In our own tests, three new searches in place of the one, with an earlier and less thorough way of following them up, moved 102 barriers by 4 kJ/mol (6%) on average, 13 of them by over 10, and by at most 26. Converging and vibrating the structures again in a triple-zeta basis on every atom moved 21 smaller cases' barriers by 1.2 kJ/mol (1.4%) on average, and by at most 4. The forces leave out the grid's response. Adding it, on a finer grid, moved 34 structures' free energies by 0.3 kJ/mol on average (0.4% of a typical barrier), and by at most 3.", "separate_reactants": {"about": "The zero of every level is the cluster alone at 1 mol/L, and the etchant together with its waters at 1 mol/L, each in the continuum. Its metal has taken up no more water there, so the other levels include any that it then binds. The etchant's waters are arranged as in a further search, for forms with fewer hydrogen bonds, whose softer vibrations lower the free energy. ", "cluster": {"centre": "Ti6", "centre's_charge": 1.53, "centre's_neighbours": [{"atoms": "Ti6–O5", "group": "O(Ti), which leaves", "length_ang": 1.803, "bond_order": 0.99, "charge": -0.75, "hydrogen_bonds_accepted": 0}, {"atoms": "Ti6–O7", "group": "OH", "length_ang": 1.813, "bond_order": 0.99, "charge": -0.79, "hydrogen_bonds_accepted": 0, "angle_from_the_leaving_atom": 113}, {"atoms": "Ti6–O8", "group": "OH", "length_ang": 1.843, "bond_order": 0.87, "charge": -0.8, "hydrogen_bonds_accepted": 1, "angle_from_the_leaving_atom": 102}, {"atoms": "Ti6–O9", "group": "OH", "length_ang": 1.822, "bond_order": 0.96, "charge": -0.8, "hydrogen_bonds_accepted": 0, "angle_from_the_leaving_atom": 112}], "highest_filled_eV": -11.124, "lowest_empty_eV": 0.459}, "etchant_with_its_waters": {"molecules": "H₃PO₄ + 2 H₂O", "highest_filled_eV": -11.094}}, "mechanism": "binding first: the metal takes a new group, beside its waters or in place of one, and the bond breaks afterwards", "lowest_path_found": [{"point": "the reactants' complex", "molecules": "Ti₂H₁₁O₉⁺ + H₂PO₄⁻", "free_energy_at_25_C_kJ_per_mol": {"ωB97M-V": -18.0, "PBE0-D3(BJ)": -15.0, "r²SCAN-D4": -23.4, "LC-ωPBE-D3(BJ)": -16.1, "ωB97M-V in C-PCM": -20.4}, "energy_without_thermal_terms_by_ωB97M-V_kJ_per_mol": -100.6, "centre": "Ti6", "centre's_charge": 1.49, "centre's_neighbours": [{"atoms": "Ti6–O5", "group": "O(Ti), which leaves", "length_ang": 1.803, "bond_order": 1.03, "charge": -0.7, "hydrogen_bonds_accepted": 0}, {"atoms": "Ti6–O7", "group": "OH₂", "length_ang": 2.153, "bond_order": 0.31, "charge": -0.73, "hydrogen_bonds_accepted": 0, "angle_from_the_leaving_atom": 94}, {"atoms": "Ti6–O8", "group": "OH", "length_ang": 1.835, "bond_order": 0.98, "charge": -0.77, "hydrogen_bonds_accepted": 0, "angle_from_the_leaving_atom": 100}, {"atoms": "Ti6–O9", "group": "OH₂", "length_ang": 2.136, "bond_order": 0.33, "charge": -0.73, "hydrogen_bonds_accepted": 0, "angle_from_the_leaving_atom": 95}, {"atoms": "Ti6–O15", "group": "OH₂", "length_ang": 2.252, "bond_order": 0.24, "charge": -0.72, "hydrogen_bonds_accepted": 0, "angle_from_the_leaving_atom": 172}, {"atoms": "Ti6–O16", "group": "OH", "length_ang": 1.837, "bond_order": 0.96, "charge": -0.78, "hydrogen_bonds_accepted": 0, "angle_from_the_leaving_atom": 100}], "imaginary_modes_counted_as_real_per_cm": ["9i"]}, {"point": "saddle 1", "what": "Between the two ends of its descents, Ti6–O14 forms.", "unstable_mode_per_cm": "77i", "that_mode_mostly_changes": ["Ti6–O14"], "free_energy_at_25_C_kJ_per_mol": {"ωB97M-V": -16.5, "PBE0-D3(BJ)": -9.9, "r²SCAN-D4": -21.7, "LC-ωPBE-D3(BJ)": -13.8, "ωB97M-V in C-PCM": -25.1}, "energy_without_thermal_terms_by_ωB97M-V_kJ_per_mol": -100.5, "centre": "Ti6", "centre's_charge": 1.52, "centre's_neighbours": [{"atoms": "Ti6–O5", "group": "O(Ti), which leaves", "length_ang": 1.799, "bond_order": 0.96, "charge": -0.71, "hydrogen_bonds_accepted": 0}, {"atoms": "Ti6–O7", "group": "OH", "length_ang": 1.865, "bond_order": 0.8, "charge": -0.8, "hydrogen_bonds_accepted": 1, "angle_from_the_leaving_atom": 110}, {"atoms": "Ti6–O8", "group": "OH", "length_ang": 1.829, "bond_order": 0.94, "charge": -0.81, "hydrogen_bonds_accepted": 0, "angle_from_the_leaving_atom": 114}, {"atoms": "Ti6–O9", "group": "OH", "length_ang": 1.807, "bond_order": 1.04, "charge": -0.76, "hydrogen_bonds_accepted": 0, "angle_from_the_leaving_atom": 107}, {"atoms": "Ti6–O14", "group": "O(P)", "length_ang": 2.909, "bond_order": 0.06, "charge": -1.03, "hydrogen_bonds_accepted": 1, "angle_from_the_leaving_atom": 78}], "other_imaginary_modes_counted_as_real_per_cm": ["36i"]}, {"point": "intermediate 1", "what": "an intermediate with the bond whole, and a new group other than water on the metal", "molecules": "Ti₂H₁₁PO₁₂ + H₂O", "free_energy_at_25_C_kJ_per_mol": {"ωB97M-V": -38.7, "PBE0-D3(BJ)": -34.4, "r²SCAN-D4": -42.7, "LC-ωPBE-D3(BJ)": -36.7, "ωB97M-V in C-PCM": -41.5}, "energy_without_thermal_terms_by_ωB97M-V_kJ_per_mol": -132.5, "centre": "Ti6", "centre's_charge": 1.47, "centre's_neighbours": [{"atoms": "Ti6–O5", "group": "O(Ti), which leaves", "length_ang": 1.899, "bond_order": 0.74, "charge": -0.71, "hydrogen_bonds_accepted": 0}, {"atoms": "Ti6–O7", "group": "OH₂", "length_ang": 2.141, "bond_order": 0.33, "charge": -0.72, "hydrogen_bonds_accepted": 0, "angle_from_the_leaving_atom": 162}, {"atoms": "Ti6–O8", "group": "OH", "length_ang": 1.831, "bond_order": 1.0, "charge": -0.76, "hydrogen_bonds_accepted": 0, "angle_from_the_leaving_atom": 99}, {"atoms": "Ti6–O9", "group": "OH", "length_ang": 1.825, "bond_order": 1.02, "charge": -0.75, "hydrogen_bonds_accepted": 0, "angle_from_the_leaving_atom": 100}, {"atoms": "Ti6–O14", "group": "O(P)", "length_ang": 1.971, "bond_order": 0.53, "charge": -0.95, "hydrogen_bonds_accepted": 0, "angle_from_the_leaving_atom": 92}, {"atoms": "Ti6–O15", "group": "OH₂", "length_ang": 2.257, "bond_order": 0.24, "charge": -0.73, "hydrogen_bonds_accepted": 0, "angle_from_the_leaving_atom": 84}]}, {"point": "saddle 2", "what": "Between the two ends of its descents, Ti6–O5 breaks.", "unstable_mode_per_cm": "93i", "that_mode_mostly_changes": ["O5–Ti6"], "free_energy_at_25_C_kJ_per_mol": {"ωB97M-V": 13.6, "PBE0-D3(BJ)": 21.5, "r²SCAN-D4": 10.5, "LC-ωPBE-D3(BJ)": 13.7, "ωB97M-V in C-PCM": 9.5}, "energy_without_thermal_terms_by_ωB97M-V_kJ_per_mol": -69.9, "centre": "Ti6", "centre's_charge": 1.54, "centre's_neighbours": [{"atoms": "Ti6–O5", "group": "O(Ti), which leaves", "length_ang": 2.838, "bond_order": 0.07, "charge": -0.7, "hydrogen_bonds_accepted": 2}, {"atoms": "Ti6–O7", "group": "OH", "length_ang": 1.845, "bond_order": 0.86, "charge": -0.77, "hydrogen_bonds_accepted": 1, "angle_from_the_leaving_atom": 81}, {"atoms": "Ti6–O8", "group": "OH", "length_ang": 1.792, "bond_order": 1.1, "charge": -0.72, "hydrogen_bonds_accepted": 0, "angle_from_the_leaving_atom": 170}, {"atoms": "Ti6–O9", "group": "OH", "length_ang": 1.809, "bond_order": 1.02, "charge": -0.78, "hydrogen_bonds_accepted": 0, "angle_from_the_leaving_atom": 66}, {"atoms": "Ti6–O10", "group": "O(P)", "length_ang": 1.862, "bond_order": 0.75, "charge": -0.91, "hydrogen_bonds_accepted": 0, "angle_from_the_leaving_atom": 78}]}, {"point": "the products' complex", "molecules": "TiH₉PO₉ + TiH₄O₄", "free_energy_at_25_C_kJ_per_mol": {"ωB97M-V": -10.7, "PBE0-D3(BJ)": -4.7, "r²SCAN-D4": -15.8, "LC-ωPBE-D3(BJ)": -7.8, "ωB97M-V in C-PCM": -15.9}, "energy_without_thermal_terms_by_ωB97M-V_kJ_per_mol": -97.9, "centre": "Ti6", "centre's_charge": 1.49, "centre's_neighbours": [{"atoms": "Ti6–O5", "group": "OH(Ti), which leaves", "length_ang": 3.806, "bond_order": 0, "charge": -0.77, "hydrogen_bonds_accepted": 0}, {"atoms": "Ti6–O7", "group": "OH", "length_ang": 1.856, "bond_order": 0.9, "charge": -0.75, "hydrogen_bonds_accepted": 1}, {"atoms": "Ti6–O8", "group": "OH", "length_ang": 1.827, "bond_order": 1.01, "charge": -0.75, "hydrogen_bonds_accepted": 0}, {"atoms": "Ti6–O9", "group": "OH", "length_ang": 1.87, "bond_order": 0.85, "charge": -0.76, "hydrogen_bonds_accepted": 1}, {"atoms": "Ti6–O14", "group": "O(P)", "length_ang": 1.965, "bond_order": 0.55, "charge": -0.94, "hydrogen_bonds_accepted": 0}, {"atoms": "Ti6–O15", "group": "OH₂", "length_ang": 2.243, "bond_order": 0.24, "charge": -0.71, "hydrogen_bonds_accepted": 0}, {"atoms": "Ti6–O16", "group": "OH₂", "length_ang": 2.2, "bond_order": 0.3, "charge": -0.71, "hydrogen_bonds_accepted": 0}]}], "barrier": {"at_25_C_kJ_per_mol": {"ωB97M-V": 55.6, "PBE0-D3(BJ)": 55.9, "r²SCAN-D4": 56.2, "LC-ωPBE-D3(BJ)": 50.4, "ωB97M-V in C-PCM": 51.0}, "range_over_the_methods_kJ_per_mol": 5.8, "that_range_as_percent_of_ωB97M-V's_barrier": 10, "by_ωB97M-V_it_runs": "from intermediate 3, a side well that is reached more easily than that top, to saddle 2", "its_parts_by_ωB97M-V_kJ_per_mol": {"energy_in_a_vacuum": 36.0, "the_continuum": 38.0, "zero_point_energy": -12.8, "thermal_enthalpy": 2.2, "minus_T_times_entropy": -7.8}, "the_same_rise_by_the_structures'_B3LYP-D4_kJ_per_mol": 24.8}, "rates": [{"celsius": 25, "barrier_by_ωB97M-V_kJ_per_mol": 55.6, "log10_of_the_rate_per_second_with_1_mol_per_L_of_etchant": {"ωB97M-V": 3.1, "PBE0-D3(BJ)": 3.0, "r²SCAN-D4": 2.9, "LC-ωPBE-D3(BJ)": 4.0, "ωB97M-V in C-PCM": 3.9}}, {"celsius": 80, "barrier_by_ωB97M-V_kJ_per_mol": 54.8, "log10_of_the_rate_per_second_with_1_mol_per_L_of_etchant": {"ωB97M-V": 4.8, "PBE0-D3(BJ)": 4.7, "r²SCAN-D4": 4.7, "LC-ωPBE-D3(BJ)": 5.5, "ωB97M-V in C-PCM": 5.4}}, {"celsius": 160, "barrier_by_ωB97M-V_kJ_per_mol": 53.9, "log10_of_the_rate_per_second_with_1_mol_per_L_of_etchant": {"ωB97M-V": 6.5, "PBE0-D3(BJ)": 6.3, "r²SCAN-D4": 6.4, "LC-ωPBE-D3(BJ)": 7.0, "ωB97M-V in C-PCM": 6.9}}], "another_path": {"mechanism": "binding first: the metal takes a new group, beside its waters or in place of one, and the bond breaks afterwards", "points": ["the reactants' complex", "saddle 1", "intermediate 1", {"point": "saddle 3", "what": "Between the two ends of its descents, H24 moves from O12 to O5.", "unstable_mode_per_cm": "871i", "that_mode_mostly_changes": ["O12–H24", "O5–H24"], "free_energy_at_25_C_kJ_per_mol": {"ωB97M-V": 2.9, "PBE0-D3(BJ)": 9.2, "r²SCAN-D4": -8.4, "LC-ωPBE-D3(BJ)": 4.9, "ωB97M-V in C-PCM": 5.6}, "energy_without_thermal_terms_by_ωB97M-V_kJ_per_mol": -87.9, "centre": "Ti6", "centre's_charge": 1.49, "centre's_neighbours": [{"atoms": "Ti6–O5", "group": "OH(Ti), which leaves", "length_ang": 2.028, "bond_order": 0.49, "charge": -0.79, "hydrogen_bonds_accepted": 0}, {"atoms": "Ti6–O7", "group": "OH", "length_ang": 1.813, "bond_order": 1.06, "charge": -0.73, "hydrogen_bonds_accepted": 0, "angle_from_the_leaving_atom": 97}, {"atoms": "Ti6–O8", "group": "OH₂", "length_ang": 2.131, "bond_order": 0.34, "charge": -0.71, "hydrogen_bonds_accepted": 0, "angle_from_the_leaving_atom": 84}, {"atoms": "Ti6–O9", "group": "OH", "length_ang": 1.817, "bond_order": 1.05, "charge": -0.73, "hydrogen_bonds_accepted": 0, "angle_from_the_leaving_atom": 162}, {"atoms": "Ti6–O10", "group": "O(P)", "length_ang": 1.917, "bond_order": 0.69, "charge": -0.92, "hydrogen_bonds_accepted": 0, "angle_from_the_leaving_atom": 88}, {"atoms": "Ti6–O16", "group": "OH₂", "length_ang": 2.306, "bond_order": 0.22, "charge": -0.7, "hydrogen_bonds_accepted": 1, "angle_from_the_leaving_atom": 79}], "other_changing_bonds": [{"atoms": "O5–H24", "length_ang": 1.182, "bond_order": 0.43}, {"atoms": "O12–H24", "length_ang": 1.246, "bond_order": 0.38}]}, {"point": "intermediate 2", "what": "an intermediate with the bond whole, and a new group other than water on the metal", "molecules": "Ti₂H₁₃PO₁₃", "free_energy_at_25_C_kJ_per_mol": {"ωB97M-V": -15.5, "PBE0-D3(BJ)": 3.2, "r²SCAN-D4": -4.7, "LC-ωPBE-D3(BJ)": -18.3, "ωB97M-V in C-PCM": -10.4}, "energy_without_thermal_terms_by_ωB97M-V_kJ_per_mol": -119.7, "centre": "Ti6", "centre's_charge": 1.42, "centre's_neighbours": [{"atoms": "Ti6–O5", "group": "OH(Ti), which leaves", "length_ang": 2.02, "bond_order": 0.49, "charge": -0.78, "hydrogen_bonds_accepted": 0}, {"atoms": "Ti6–O7", "group": "OH", "length_ang": 1.923, "bond_order": 0.67, "charge": -0.84, "hydrogen_bonds_accepted": 2, "angle_from_the_leaving_atom": 89}, {"atoms": "Ti6–O8", "group": "O", "length_ang": 1.643, "bond_order": 1.93, "charge": -0.68, "hydrogen_bonds_accepted": 0, "angle_from_the_leaving_atom": 105}, {"atoms": "Ti6–O9", "group": "OH₂", "length_ang": 2.184, "bond_order": 0.31, "charge": -0.72, "hydrogen_bonds_accepted": 0, "angle_from_the_leaving_atom": 154}, {"atoms": "Ti6–O14", "group": "O(P)", "length_ang": 2.004, "bond_order": 0.49, "charge": -0.98, "hydrogen_bonds_accepted": 0, "angle_from_the_leaving_atom": 86}]}, {"point": "saddle 4", "what": "Between the two ends of its descents, Ti6–O5 breaks.", "unstable_mode_per_cm": "54i", "that_mode_mostly_changes": ["O5–Ti6"], "free_energy_at_25_C_kJ_per_mol": {"ωB97M-V": 15.2, "PBE0-D3(BJ)": 25.2, "r²SCAN-D4": 17.7, "LC-ωPBE-D3(BJ)": 12.7, "ωB97M-V in C-PCM": 28.6}, "energy_without_thermal_terms_by_ωB97M-V_kJ_per_mol": -87.9, "centre": "Ti6", "centre's_charge": 1.54, "centre's_neighbours": [{"atoms": "Ti6–O5", "group": "OH(Ti), which leaves", "length_ang": 3.144, "bond_order": 0.04, "charge": -0.79, "hydrogen_bonds_accepted": 1}, {"atoms": "Ti6–O7", "group": "OH", "length_ang": 1.863, "bond_order": 0.8, "charge": -0.78, "hydrogen_bonds_accepted": 2, "angle_from_the_leaving_atom": 75}, {"atoms": "Ti6–O8", "group": "OH", "length_ang": 1.796, "bond_order": 1.08, "charge": -0.73, "hydrogen_bonds_accepted": 0, "angle_from_the_leaving_atom": 176}, {"atoms": "Ti6–O9", "group": "OH", "length_ang": 1.807, "bond_order": 1.02, "charge": -0.77, "hydrogen_bonds_accepted": 0, "angle_from_the_leaving_atom": 72}, {"atoms": "Ti6–O14", "group": "O(P)", "length_ang": 1.826, "bond_order": 0.86, "charge": -0.88, "hydrogen_bonds_accepted": 0, "angle_from_the_leaving_atom": 75}]}, "the products' complex"], "barrier_at_25_C_kJ_per_mol": {"ωB97M-V": 57.1, "PBE0-D3(BJ)": 59.6, "r²SCAN-D4": 63.4, "LC-ωPBE-D3(BJ)": 49.4, "ωB97M-V in C-PCM": 70.1}}, "other_minima": [{"point": "intermediate 3", "what": "an intermediate with the bond whole, and a new group other than water on the metal", "molecules": "Ti₂H₁₃PO₁₃", "free_energy_at_25_C_kJ_per_mol": {"ωB97M-V": -41.9, "PBE0-D3(BJ)": -26.1, "r²SCAN-D4": -45.8, "LC-ωPBE-D3(BJ)": -35.0, "ωB97M-V in C-PCM": -39.5}, "energy_without_thermal_terms_by_ωB97M-V_kJ_per_mol": -143.9, "centre": "Ti6", "centre's_charge": 1.46, "centre's_neighbours": [{"atoms": "Ti6–O5", "group": "O(Ti), which leaves", "length_ang": 1.846, "bond_order": 0.87, "charge": -0.66, "hydrogen_bonds_accepted": 0}, {"atoms": "Ti6–O7", "group": "OH₂", "length_ang": 2.226, "bond_order": 0.25, "charge": -0.71, "hydrogen_bonds_accepted": 0, "angle_from_the_leaving_atom": 173}, {"atoms": "Ti6–O8", "group": "OH", "length_ang": 1.892, "bond_order": 0.79, "charge": -0.8, "hydrogen_bonds_accepted": 1, "angle_from_the_leaving_atom": 91}, {"atoms": "Ti6–O9", "group": "OH", "length_ang": 1.831, "bond_order": 0.99, "charge": -0.76, "hydrogen_bonds_accepted": 0, "angle_from_the_leaving_atom": 102}, {"atoms": "Ti6–O10", "group": "O(P)", "length_ang": 2.047, "bond_order": 0.5, "charge": -0.99, "hydrogen_bonds_accepted": 0, "angle_from_the_leaving_atom": 94}, {"atoms": "Ti6–O14", "group": "O(P)", "length_ang": 2.103, "bond_order": 0.41, "charge": -0.98, "hydrogen_bonds_accepted": 1, "angle_from_the_leaving_atom": 94}]}], "ways_into_side_wells": [{"from": "intermediate 1", "to": "intermediate 3", "point": "saddle 5", "what": "Between the two ends of its descents, Ti6–O10 forms.", "unstable_mode_per_cm": "75i", "that_mode_mostly_changes": ["Ti6–O10"], "free_energy_at_25_C_kJ_per_mol": {"ωB97M-V": -33.8, "PBE0-D3(BJ)": -20.1, "r²SCAN-D4": -36.2, "LC-ωPBE-D3(BJ)": -28.9, "ωB97M-V in C-PCM": -35.9}, "energy_without_thermal_terms_by_ωB97M-V_kJ_per_mol": -119.4, "centre": "Ti6", "centre's_charge": 1.49, "centre's_neighbours": [{"atoms": "Ti6–O5", "group": "O(Ti), which leaves", "length_ang": 1.82, "bond_order": 0.94, "charge": -0.68, "hydrogen_bonds_accepted": 0}, {"atoms": "Ti6–O8", "group": "OH", "length_ang": 1.853, "bond_order": 0.89, "charge": -0.82, "hydrogen_bonds_accepted": 0, "angle_from_the_leaving_atom": 97}, {"atoms": "Ti6–O9", "group": "OH", "length_ang": 1.814, "bond_order": 1.03, "charge": -0.76, "hydrogen_bonds_accepted": 0, "angle_from_the_leaving_atom": 102}, {"atoms": "Ti6–O10", "group": "O(P)", "length_ang": 2.791, "bond_order": 0.08, "charge": -1.06, "hydrogen_bonds_accepted": 1, "angle_from_the_leaving_atom": 84}, {"atoms": "Ti6–O14", "group": "O(P)", "length_ang": 1.947, "bond_order": 0.62, "charge": -0.95, "hydrogen_bonds_accepted": 0, "angle_from_the_leaving_atom": 95}, {"atoms": "Ti6–O16", "group": "OH₂", "length_ang": 2.229, "bond_order": 0.25, "charge": -0.71, "hydrogen_bonds_accepted": 0, "angle_from_the_leaving_atom": 167}]}], "net_reaction": {"about": "That bond's reaction with the neutral reagent, between separate molecules in the continuum with no explicit water, each at 1 mol/L but for water, which is pure. Against eight measured equilibria, ωB97M-V's net reactions are 28 kJ/mol (109%) too favourable for the four in which HF replaces a borate's OH, and 6 (47%) off on average for the rest.", "smiles": "O=P(O)(O)O + [OH][Ti]([OH])([OH])[O][Ti]([OH])([OH])[OH] >> O=P(O)(O)[O][Ti]([OH])([OH])[OH] + [OH][Ti]([OH])([OH])[OH]", "free_energy_at_25_C_kJ_per_mol": {"ωB97M-V": -0.7, "PBE0-D3(BJ)": 0.1, "r²SCAN-D4": 2.4, "LC-ωPBE-D3(BJ)": -2.8, "CCSD(T)": 10.0, "ωB97M-V in C-PCM": 4.9}, "energy_without_thermal_terms_by_ωB97M-V_kJ_per_mol": 4.1}, "other_saddles_or_held_points": {"about": "These are the structures' own B3LYP-D4 energies, with no thermal terms, above the reactants' complex. None is on the paths above.", "list": [{"between": ["the reactants' complex", "an intermediate with the bond whole, and a new group other than water on the metal"], "is_a_saddle": true, "energy_kJ_per_mol": 4.3, "changing_bonds_ang": ["Ti–O 2.77"]}, {"between": ["intermediate 1", "an intermediate with the bond whole, and a new group other than water on the metal"], "is_a_saddle": true, "energy_kJ_per_mol": 7.7, "changing_bonds_ang": ["O–H 1.23", "O–H 1.19"]}, {"between": ["intermediate 3", "an intermediate with the bond whole, and a new group other than water on the metal"], "is_a_saddle": true, "energy_kJ_per_mol": 25.0, "changing_bonds_ang": ["O–H 1.20", "O–H 1.21"]}, {"between": ["intermediate 1", "an intermediate with the bond whole, and a new group other than water on the metal"], "is_a_saddle": true, "energy_kJ_per_mol": 26.1, "changing_bonds_ang": ["O–H 1.28", "Ti–O 2.23", "O–H 1.15"]}, {"between": ["intermediate 2", "an intermediate with the bond whole, and a new group other than water on the metal"], "is_a_saddle": true, "energy_kJ_per_mol": 27.2, "changing_bonds_ang": ["Ti–O 2.83"]}, {"between": ["the products' complex", "an intermediate with the bond whole, and a new group other than water on the metal"], "is_a_saddle": true, "energy_kJ_per_mol": 38.4, "changing_bonds_ang": ["O–Ti 3.00"]}]}, "starts_in_the_search": 9927, "doubts": ["Some of these results are doubtful; see the notes after them."], "series": ["M(OH)₃–OM(OH)₃, in which what changes is the element M", "Ti(OH)₃–OTi(OH)₃ with each etchant"], "structures_ang": {"the separate cluster": ["O -1.790 0.089 1.139", "Ti -1.067 1.429 0.166", "O -0.587 2.858 1.194", "O -2.197 2.038 -1.131", "O 0.405 0.627 -0.563", "Ti 1.207 -0.985 -0.468", "O 2.856 -0.917 0.282", "O 0.030 -1.947 0.574", "O 1.415 -1.752 -2.107", "H -1.312 -0.775 1.121", "H -0.229 2.789 2.094", "H -2.827 1.477 -1.610", "H 3.134 -0.312 0.989", "H 0.258 -2.747 1.076", "H 0.703 -1.872 -2.757"], "the reactants' complex": ["O -3.096 2.362 -1.552", "Ti -1.962 1.475 -0.436", "O -2.858 0.454 0.830", "O -0.955 2.585 0.544", "O -0.913 0.371 -1.422", "Ti 0.585 -0.550 -1.819", "O 1.739 0.382 -0.257", "O -0.125 -1.837 -2.916", "O 0.376 -1.947 -0.217", "O 0.274 -1.428 2.316", "P 0.040 -0.042 2.843", "O 0.626 -0.023 4.332", "O -1.504 0.243 3.095", "O 0.645 1.080 2.023", "O 2.503 -1.714 -2.010", "O 1.386 0.611 -2.996", "H -3.450 3.249 -1.376", "H -3.478 -0.257 0.601", "H -0.314 2.126 1.166", "H 1.319 0.631 0.622", "H 0.417 -2.500 -3.372", "H -0.325 -2.601 -0.361", "H 0.348 -1.701 0.765", "H 0.617 0.850 4.760", "H -2.053 0.295 2.255", "H 3.308 -1.191 -1.863", "H 2.552 -2.448 -1.375", "H 2.088 0.352 -3.612", "H 2.210 1.170 -0.568"], "saddle 1": ["O -0.077 -0.526 -1.707", "Ti -1.819 -0.410 -0.523", "O -3.248 -0.835 0.521", "O -2.679 0.597 -1.793", "O -0.969 0.882 0.446", "Ti 0.121 2.301 0.636", "O 1.276 2.040 2.076", "O 0.983 2.797 -0.900", "O -0.913 3.729 1.037", "O 1.814 -1.979 0.811", "P 2.587 -0.713 0.581", "O 2.926 0.033 1.943", "O 4.028 -1.185 0.056", "O 1.963 0.286 -0.369", "O -0.772 -2.007 0.494", "O -2.238 -2.169 -1.820", "H 0.110 -1.363 -2.159", "H -3.509 -1.694 0.886", "H -2.187 1.101 -2.461", "H 1.219 2.567 2.889", "H 1.631 2.115 -1.162", "H -1.798 3.698 1.434", "H 0.768 -0.236 -1.224", "H 2.326 0.832 2.088", "H 4.638 -0.453 -0.138", "H 0.232 -1.978 0.604", "H -1.138 -2.242 1.360", "H -2.164 -3.024 -1.365", "H -3.114 -2.164 -2.241"], "intermediate 1": ["O 2.909 -0.986 -0.864", "Ti 2.097 0.476 -1.677", "O 1.956 1.824 -0.378", "O 3.012 1.031 -3.132", "O 0.422 0.050 -1.995", "Ti -1.188 -0.197 -1.018", "O -2.748 0.034 0.429", "O -2.357 0.575 -2.198", "O -1.564 -1.926 -1.467", "O 1.947 -1.576 1.560", "P 0.687 -0.656 1.852", "O 0.042 -1.085 3.124", "O 1.232 0.827 2.024", "O -0.195 -0.702 0.608", "O -0.810 1.910 -0.302", "O -2.652 -1.200 2.767", "H 3.855 -1.169 -0.984", "H 2.360 -1.408 0.660", "H 2.672 1.155 -4.033", "H -3.660 0.026 0.102", "H -2.719 1.473 -2.150", "H -2.913 -2.132 2.705", "H -1.104 -2.668 -1.044", "H -2.729 -0.467 1.301", "H 1.567 1.240 1.179", "H -1.144 2.068 0.594", "H 0.155 2.103 -0.266", "H 2.549 2.593 -0.362", "H -1.681 -1.213 2.966"], "saddle 2": ["O -2.554 -2.401 1.064", "Ti -0.444 -1.134 0.777", "O 0.227 -3.191 0.272", "O -1.142 -1.426 -1.261", "O 0.970 -0.345 0.316", "Ti 1.495 1.395 -1.863", "O -0.035 0.595 -2.511", "O 2.137 2.399 -3.201", "O 2.826 0.214 -1.535", "O 1.091 2.595 -0.498", "P 0.940 2.863 1.038", "O -0.582 2.694 1.370", "O 1.733 1.691 1.749", "O 1.443 4.187 1.467", "O -0.187 -1.643 2.555", "O -1.572 0.408 0.979", "H -3.347 -1.889 0.839", "H 0.069 -3.865 0.953", "H -0.793 -0.672 -1.820", "H -2.670 -2.639 1.998", "H 1.531 0.808 1.303", "H 2.543 -0.374 -0.800", "H -1.000 1.754 1.204", "H 1.794 3.259 -3.498", "H -0.142 -3.546 -0.553", "H 0.660 -1.463 2.991", "H -0.449 0.894 -3.337", "H -2.439 0.287 1.396", "H -2.102 -1.457 -1.394"], "the products' complex": ["O 0.425 2.295 -4.122", "Ti 0.019 1.321 -2.642", "O -0.888 -0.235 -3.152", "O 1.577 0.823 -1.811", "O -0.971 2.249 -1.493", "Ti 0.059 0.440 1.694", "O 1.597 1.077 0.874", "O 0.335 1.028 3.401", "O -1.093 1.789 1.102", "O -0.870 -2.383 -1.630", "P 0.178 -2.059 -0.493", "O 1.567 -1.785 -1.213", "O 0.314 -3.201 0.453", "O -0.264 -0.737 0.154", "O -1.807 -0.551 2.447", "O 0.959 -1.417 2.456", "H -0.067 3.082 -4.409", "H -0.957 -1.609 -2.275", "H 1.659 1.014 -0.834", "H 2.200 1.669 1.351", "H 0.735 0.581 4.162", "H -1.995 1.820 1.458", "H -1.036 -0.427 -4.092", "H 1.652 -0.847 -1.552", "H -1.060 2.092 -0.502", "H -2.054 -1.351 1.955", "H -1.794 -0.809 3.383", "H 0.755 -2.233 1.936", "H 0.827 -1.637 3.391"], "saddle 3": ["O -1.401 -3.105 -1.097", "Ti -0.118 -1.921 -0.594", "O 0.955 -1.911 -2.116", "O 1.322 -2.104 0.578", "O -0.643 -0.135 -0.646", "Ti 0.330 1.644 -0.669", "O -0.432 2.289 -2.182", "O 1.830 0.542 -1.705", "O 1.598 2.921 -0.423", "O -0.970 2.277 0.591", "P -1.930 1.586 1.615", "O -2.455 0.319 0.886", "O -0.961 1.105 2.802", "O -2.981 2.466 2.181", "O -1.161 -2.023 1.414", "O 1.279 0.636 1.176", "H -1.693 -3.895 -0.615", "H 0.605 -2.194 -2.977", "H 2.189 -2.314 0.193", "H -1.218 1.882 -2.583", "H 1.594 -0.365 -2.049", "H 2.467 2.876 0.003", "H 2.285 1.024 -2.413", "H -1.601 0.046 0.022", "H -0.086 0.819 2.445", "H -0.542 -1.866 2.144", "H -1.817 -1.290 1.471", "H 1.442 -0.334 1.076", "H 2.116 1.026 1.472"], "intermediate 2": ["O 3.433 0.887 -1.037", "Ti 1.809 0.678 -0.992", "O -0.718 0.553 -1.443", "O 1.172 2.071 0.154", "O 1.593 -0.810 0.342", "Ti -0.066 -1.818 0.905", "O -0.396 -2.235 -0.943", "O 0.485 -3.126 1.732", "O -2.220 -2.052 1.175", "O -1.116 1.950 1.192", "P -1.431 0.858 2.269", "O -1.136 1.634 3.634", "O -2.849 0.389 2.171", "O -0.418 -0.291 2.155", "O 1.412 1.750 -2.811", "O 1.534 -1.022 -2.340", "H -0.137 2.020 0.832", "H 0.468 1.939 -2.949", "H 1.805 2.663 0.587", "H -0.758 -3.092 -1.216", "H -0.964 -0.393 -1.438", "H -2.709 -2.309 0.377", "H -2.647 -1.219 1.518", "H -1.334 1.123 4.438", "H 1.264 -0.826 -3.251", "H -1.225 0.961 -0.721", "H 1.894 2.579 -2.965", "H 0.828 -1.615 -1.951", "H 2.427 -1.246 0.578"], "saddle 4": ["O -1.200 1.675 -2.846", "Ti -0.249 0.960 -1.723", "O -0.026 -0.933 -2.549", "O 0.178 2.587 -0.426", "O -1.442 0.365 -0.367", "Ti -0.383 -0.096 2.557", "O 0.658 1.288 1.869", "O 0.102 -0.316 4.273", "O -2.140 0.316 2.645", "O -1.792 -2.209 -0.003", "P -0.361 -2.694 0.514", "O 0.662 -2.477 -0.592", "O -0.483 -4.071 1.068", "O -0.012 -1.649 1.671", "O 1.703 0.039 -0.476", "O 1.592 1.572 -2.718", "H 0.199 -1.646 -1.858", "H -0.749 -1.269 -3.102", "H 0.361 2.245 0.494", "H 1.288 1.740 2.456", "H 0.841 -0.869 4.577", "H -2.666 0.577 1.871", "H -1.759 -1.225 -0.216", "H 0.911 3.177 -0.664", "H -2.327 0.763 -0.387", "H 1.602 0.407 0.422", "H 1.503 -0.923 -0.386", "H 1.618 1.588 -3.688", "H 2.373 1.079 -2.415"], "intermediate 3": ["O -2.226 1.018 -2.376", "Ti -1.531 0.138 -0.939", "O -0.359 -1.184 -2.218", "O -2.433 0.837 0.553", "O -0.025 1.043 -0.630", "Ti 1.653 0.795 0.096", "O 3.575 0.253 1.080", "O 1.965 -0.677 -1.051", "O 2.592 2.181 -0.646", "O 1.259 1.879 1.788", "P 0.664 0.717 2.641", "O -0.912 0.902 2.757", "O 1.208 0.557 4.014", "O 0.948 -0.453 1.634", "O -1.038 -1.525 0.342", "O -3.137 -1.329 -1.301", "H -2.984 0.764 -2.924", "H -0.348 -0.912 -3.149", "H -1.445 0.897 1.906", "H 3.605 -0.625 1.495", "H 2.642 -1.351 -0.886", "H -3.328 0.526 0.762", "H -3.366 -1.938 -0.580", "H 4.363 0.311 0.516", "H 0.588 -1.113 -1.890", "H -0.282 -1.238 0.938", "H -0.739 -2.330 -0.109", "H 3.068 2.868 -0.154", "H -3.978 -1.011 -1.668"], "saddle 5": ["O -2.854 -0.883 -1.775", "Ti -1.180 -1.231 -1.127", "O 0.497 -1.923 0.031", "O -0.395 -1.882 -2.654", "O -0.485 0.427 -0.995", "Ti 0.708 1.752 -0.629", "O -1.807 -3.332 -0.751", "O 2.116 1.043 -1.602", "O -0.014 3.162 -1.514", "O 1.601 0.007 1.357", "P 0.600 0.816 2.162", "O -0.587 0.077 2.722", "O 1.442 1.487 3.356", "O 0.145 1.988 1.219", "O -2.019 -1.125 0.875", "O 2.415 2.997 0.080", "H -3.413 -0.138 -1.503", "H 0.357 -2.680 0.620", "H 0.532 -2.167 -2.684", "H -2.036 -3.543 0.169", "H 1.921 0.258 -2.138", "H 3.299 2.635 -0.094", "H 0.963 -1.208 0.575", "H -1.193 -4.026 -1.043", "H 0.896 1.947 4.017", "H -1.476 -0.673 1.596", "H -2.902 -0.726 0.910", "H 0.457 3.671 -2.194", "H 2.411 3.268 1.013"]}, "notes_on_the_results": {"doubts": ["The structures' own method gives a barrier 31 kJ/mol lower, so ωB97M-V's own saddle may lie elsewhere."]}, "run_times": ["search by a learned potential (OrbMol-v2) plus a model of solvation (29 atoms): 694 s on 32 vCPUs (AMD EPYC).", "convergence of saddles, with the descents to their ends, by B3LYP-D4 in C-PCM water, in PySCF, 16 runs (29 atoms): 765 to 2,268 s each on 16 vCPUs (AMD EPYC, Intel Xeon).", "relaxation of the lowest candidates by B3LYP-D4 in C-PCM water, in PySCF, 11 runs (29 atoms): 184 to 1,440 s each on 16 vCPUs (AMD EPYC, Intel Xeon).", "search by a learned potential (OrbMol-v2) plus a model of solvation, 6 runs (14 to 29 atoms): 144 to 2,994 s each on 16 vCPUs (AMD EPYC).", "vibrations by B3LYP-D4 in C-PCM water, in PySCF, 11 runs (29 atoms): 1,130 to 2,116 s each on 32 vCPUs (AMD EPYC, Intel Xeon).", "def2-TZVPD single points in PySCF, in four functionals in SMD water, and in ωB97M-V also in C-PCM and a vacuum, 23 runs (29 atoms): 938 to 2,195 s each on 8 vCPUs (AMD EPYC, Intel Xeon).", "relaxation of the lowest candidates by B3LYP-D4 in C-PCM water, in PySCF, 2 runs (14 to 15 atoms): 258 to 377 s each on 8 vCPUs (Intel Xeon).", "vibrations by B3LYP-D4 in C-PCM water, in PySCF, 4 runs (14 to 15 atoms): 88 to 313 s each on 16 vCPUs (AMD EPYC, Intel Xeon).", "relaxation of the lowest candidates by B3LYP-D4 in C-PCM water, in PySCF, 4 runs (8 to 14 atoms): 66 to 163 s each on 4 vCPUs (AMD EPYC).", "def2-TZVPD single points in PySCF, in four functionals in SMD water, and in ωB97M-V also in C-PCM and a vacuum, 6 runs (8 to 15 atoms): 155 to 500 s each on 4 vCPUs (AMD EPYC, Intel Xeon).", "search by a learned potential (OrbMol-v2) plus a model of solvation, 2 runs (8 to 9 atoms): 161 to 205 s each on 4 vCPUs (AMD EPYC, Intel Xeon).", "vibrations by B3LYP-D4 in C-PCM water, in PySCF, 2 runs (8 to 9 atoms): 79 to 149 s each on 4 vCPUs (AMD EPYC)."]}